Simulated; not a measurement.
{"formula": "Bi6O7Cl3F", "space_group": "Pnma", "property": "refractive index and optical absorption", "method": {"name": "r²SCAN with spin–orbit coupling, by independent particles, with the shift that would give HSE06's gap without the coupling, and without excitons, local fields or phonons", "program": "dft", "known_error": "In our tests it missed 15 measured gaps of compounds of Tl, Pb or Bi by 0.4 eV on average, mostly too low, and eight refractive indices were 4% too high."}, "notes": ["Each transition is smeared by 0.1 eV, which limits how well an onset is placed.", "The remaining notes are on the crystal's structure and ground state.", "With spin–orbit coupling a gap in r²SCAN is usually too narrow, so it needn't be nearer the real one than the gap without."], "caution": "The crystal's structure or ground state is in some doubt; see the notes after the results.", "structure": {"cell": {"a": 20.446, "b": 3.83, "c": 15.466}, "sites": [["Bi", "4c", 0.0557, 0.25, 0.0621], ["Bi", "4c", 0.0788, 0.25, 0.7716], ["Bi", "4c", 0.0985, 0.25, 0.3429], ["Bi", "4c", 0.2581, 0.25, 0.9109], ["Bi", "4c", 0.2701, 0.25, 0.213], ["Bi", "4c", 0.4374, 0.25, 0.0618], ["O", "4c", 0.0308, 0.25, 0.6487], ["O", "4c", 0.0426, 0.25, 0.464], ["O", "4c", 0.2133, 0.25, 0.344], ["O", "4c", 0.2055, 0.25, 0.7822], ["O", "4c", 0.367, 0.25, 0.9026], ["O", "4c", 0.3775, 0.25, 0.2153], ["O", "4c", 0.5003, 0.25, 0.5605], ["Cl", "4c", 0.1945, 0.25, 0.5614], ["Cl", "4c", 0.357, 0.25, 0.6859], ["Cl", "4c", 0.3626, 0.25, 0.4414], ["F", "4c", 0.0033, 0.25, 0.1961]], "relaxed_in": "r²SCAN", "starting_structure": "a measured one from the Crystallography Open Database"}, "values": {"refractive_index_at_long_wavelengths": 2.31, "electronic_permittivity": 5.35, "refractive_index_at_589_nm": 2.41, "refractive_index_at_589_nm_by_polarisation": {"along a": 2.37, "along b": 2.51, "along c": 2.36}, "birefringence_at_long_wavelengths": 0.126, "birefringence_at_589_nm": 0.143, "abbe_number": 17, "onset_of_direct_absorption_at_1_per_μm_eV": 3.68, "onset_above_band_gap_eV": 0.26, "onset_of_direct_absorption_at_10_per_μm_eV": 4.14, "direct_absorption_at_589_nm_per_μm": 0, "efficiency_of_an_ideal_solar_cell_0.5_μm_thick_by_direct_absorption_percent": 0.7}, "ground_state": {"method": "r²SCAN", "program": "dft", "energy_above_hull_meV_per_atom": 0, "magnetic_order": "none"}, "notes_on_the_results": {"notes": ["Every transition is moved up by 0.61 eV, which without the coupling would make the least direct gap 3.99 eV, as in HSE06. The coupling narrows r²SCAN's least direct gap by 0.49 eV, to 2.89 eV, which the shift makes 3.50 eV. It narrows r²SCAN's band gap by 0.50 eV, and the same change turns the 3.92 eV in HSE06 into 3.42 eV.", "Some polarisation reaches 1 per μm at 3.57 eV, and at 3.86 eV all of them do, a spread of 0.29 eV. By axis, it is first reached at 3.74 eV along a, 3.86 eV along b and 3.57 eV along c.", "Up to 10 eV, the mean ε₂, smoothed by 0.1 eV, has peaks of 8.6 at 5.5 eV and 6.9 at 8.2 eV.", "Without the coupling, by the same functional and shift, absorption would reach 1 per μm at 4.24 eV, which is 0.32 eV above its band gap of 3.92 eV; the spread between polarisations would be 0.36 eV; the index at 589 nm would be 2.34; the Abbe number would be 22.4; a film's efficiency would be 0.0%.", "The remaining notes are on the crystal's structure and ground state.", "The ground state's band edges weren't searched for again with spin–orbit coupling, so its gap with that may be too wide.", "Without spin–orbit coupling, a wide gap in r²SCAN of an oxide of Bi is typically within about 10% of the measured edge of absorption."]}, "run_times": {"this_property": ["r²SCAN single point, 2 runs (68 atoms): 16 s (32 k-points) and 25 s (10 k-points) on 16 vCPUs.", "HSE06 single point with band energies (68 atoms, 6 k-points, bands at 1 k-point): 89 s on 32 vCPUs (Intel Xeon).", "r²SCAN+SOC single point with band energies (68 atoms, 10 k-points, with a search for the band edges over many further k-points): 2.1 min on 16 vCPUs (AMD EPYC).", "r²SCAN+SOC single point with independent-particle optics (68 atoms, 24 k-points, 192-point k-mesh for the optics, 1,118 bands): 23 min on 16 vCPUs (AMD EPYC).", "r²SCAN single point with independent-particle optics, 2 runs (68 atoms, 559 bands): 2.8 min (24 k-points, 192-point k-mesh for the optics) and 4.4 min (20 k-points, 10-point k-mesh for the optics, k·p interpolation between the k-points) on 16 vCPUs.", "Together these used 9.6 vCPU-hours."]}}